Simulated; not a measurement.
{"formula": "Y5BiTe4", "space_group": "Immm", "property": "electric field gradients and quadrupole couplings", "method": {"name": "r²SCAN+rVV10", "program": "dft", "known_error": "In our tests on 74 crystals, 83 quadrupole couplings of various elements lay typically 10% from the measured ones, and within 25% four times in five, though small ones can be far off."}, "notes": ["The gradients are for atoms at rest. Vzz is the tensor's principal value of largest size. A coupling is the size of eQVzz/h, for the isotope's tabulated quadrupole moment Q (Stone, IAEA, INDC(NDS)-0833, 2021, and for Bi arXiv:2503.19488). A site's number counts its element's sites in the structure's order. The gradients are calculated with harder PAW data than usual, which can change the gradients at elements other than Bi by about a tenth.", "Spin–orbit coupling is left out, which can move the gradients at and beside Bi and Te. In our tests it moved some heavy elements' by next to nothing, and Bi's in Bi₂Se₃ by over half."], "caution": "Some of these results are doubtful; see the notes after them.", "values": {"sites": {"Y1": {"Vzz_1e21_V_per_m2": -3.87, "asymmetry": 0.02}, "Y2": {"Vzz_1e21_V_per_m2": 0.31, "asymmetry": 0.24}, "Y3": {"Vzz_1e21_V_per_m2": 1.51, "asymmetry": 0.0}, "Bi": {"Vzz_1e21_V_per_m2": -2.03, "asymmetry": 0.53, "Vzz_axis": "along a", "isotope": "209Bi", "quadrupole_coupling_size_MHz": 20.7, "highest_NQR_line_MHz": 3.37}, "Te1": {"Vzz_1e21_V_per_m2": -0.71, "asymmetry": 0.28}, "Te2": {"Vzz_1e21_V_per_m2": -1.05, "asymmetry": 0.09}}}, "structure": {"cell": {"a": 4.363, "b": 6.168, "c": 21.82}, "sites": [["Y", "2a", 0, 0, 0], ["Y", "4i", 0, 0, 0.2002], ["Y", "4i", 0, 0, 0.3993], ["Bi", "2d", 0.5, 0, 0.5], ["Te", "4j", 0.5, 0, 0.1004], ["Te", "4j", 0.5, 0, 0.2995]], "relaxed_in": "r²SCAN+rVV10", "starting_structure": "a calculated one from the Alexandria database"}, "ground_state": {"method": "r²SCAN+rVV10", "program": "dft", "energy_above_hull_meV_per_atom": 23, "magnetic_order": "none"}, "notes_on_the_results": {"notes": ["At Bi, a coarser mesh of k-points changes the gradient by 6%.", "By Löwdin's projections, Bi's p orbital along the axis of Vzz holds 1.33 electrons, and the two across it 1.33 each on average. These counts move charge from anions to cations, so they compare only between sites with like neighbours, and to about 0.03 electron. In our tests an imbalance of under 0.2 electron followed the gradient poorly.", "At Y1, Y2, Y3, Te1 and Te2, a coarser mesh of k-points may change the gradient by up to a quarter, or by 0.04 × 10²¹ V/m² where it is small."]}, "run_times": {"this_property": ["r²SCAN+rVV10 single point with electric field gradients, 2 runs (10 atoms, 800 eV cutoff): 28 s (675 k-points) and 98 s (1,620 k-points) on 16 vCPUs (AMD EPYC).", "r²SCAN+rVV10 single point (10 atoms, 336 k-points): 15 s on 16 vCPUs (AMD EPYC).", "Together these used 38 vCPU-minutes."]}}